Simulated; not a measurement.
{"material": "amorphous SiO₂/largely crystalline HfO₂ with an oxide layer of 50% In and 50% Ti", "family": "dipole layers between amorphous silica and largely crystalline hafnia", "design": {"dopant": "In", "codopant": "Ti", "share": 50}, "added_cations_1e14_per_cm2": {"In": 3.63, "Ti": 3.63}, "method": "Learned potentials made this structure. NEP89 quenched the two films, and PET-MAD relaxed them, and then, with every mass set to 25 u, melted the middle of the stack at 5000 K, held it at 3200 K for 4.5 ps, cooled it to 1400 K in 9 ps and then to 100 K, and relaxed it. r²SCAN at 500 eV (PAW, Γ point, dipole correction) then relaxed it for up to 12 steps, towards 0.12 eV/Å. Atoms tagged 0 stayed where the potentials put them, and those tagged 2 moved as one body. The undoped stacks' and crystalline oxides' values were calculated beforehand in the DFT code, with the same PAW files. A threshold shift is the vacuum step of a blank, which is the same stack with a layer of HfO₂, less this stack's.", "check_against_measurements": "This method missed its check: for six elements, differences between mean shifts were 0.32 V off, where 0.25 was allowed and predicting no change gives 0.44. That supports a large change's direction, and not its size. The other quantities are unchecked. No measured shift was compared for In. Measured with Ti alone, in other stacks: about +0.25 V for 1 nm of its oxide (Maeng et al., Applied Physics Letters 96, 082905, 2010).", "limits": "There is no silicon channel, gate metal or fixed charge, and the layer was put at the interface by hand. The potentials have no explicit long-range electrostatics. PET-MAD's energies favour large dipoles more than r²SCAN's do, so it probably exaggerates differences between layers. The slab's free faces can set its gap. The melt's height is fixed by an assumed volume for each oxide, which the added thickness mostly repeats.", "note": "This is one small glass. Its step scatters from glass to glass by 0.6 to 1.2 V, depending on the layer, so only the mean of many is a prediction. A state's shares are as the DFT code divides it among the atoms, and another division would give other shares.", "zero_of_the_shifts": "The blank only adds HfO₂ to HfO₂, which should shift nothing, yet its vacuum step lies 0.26 ± 0.05 V from that of the stack with no layer, for an unknown cause. So the zero of these shifts is unsure by about that much, and those from the blank were mostly more negative than the measured ones. This layer's mean shift is negative from the blank and positive from the stack with no layer, so the calculation doesn't show which way it moves a threshold.", "threshold_shift_of_all_cells_V": {"mean": -0.048, "standard_error": 0.059, "cells": 126, "mean_from_the_stack_with_no_layer": 0.223}, "r2SCAN": {"vacuum_step_hafnia_less_silica_eV": -1.56, "slab_gap_eV": 3.064, "highest_filled_state_shares": {"O": 0.95, "Si": 0.03, "Hf": 0.01, "Ti": 0.0, "In": 0.01}, "lowest_empty_state_shares": {"O": 0.22, "Si": 0.01, "Hf": 0.01, "Ti": 0.74, "In": 0.02}, "threshold_shift_V": 0.137, "largest_force_left_eV_per_angstrom": 0.068, "dopants": {"In": {"effective_coordination_number": 4.73, "oxygen_bond_angstrom": 2.095, "share_of_its_oxygens_on_Si": 0.37, "share_of_its_oxygens_on_Hf": 0.42}, "Ti": {"effective_coordination_number": 4.17, "oxygen_bond_angstrom": 1.855, "share_of_its_oxygens_on_Si": 0.27, "share_of_its_oxygens_on_Hf": 0.47}}, "Si_O_Si_bridges": 43, "oxygens_on_one_Si": 10, "O_O_bonds": 0}, "structure_from_the_learned_potentials": {"cell_angstrom": [10.5, 10.5, 29.0], "elements": "O O Si O O O O O O Si Si O Si Si Si O O O Si O O O Si O O O Si Si O O Si O O O Si O Si O O Si O O O O O Si O Si O Si Si O O Si Si Si O O O O O Si O O O O Si Si O O O O Hf Hf O Hf O O Hf O Hf O O Hf Hf O Hf O Hf O O O O O O Hf O O O O O Hf O Hf O O Hf Hf O O Hf O O O O O O O O O Hf O O O O Hf O O Hf Hf Hf O O Hf O Hf Hf O O O O O Hf O Ti O Ti In In Ti O O In O O O O In O Ti O O O O O O", "tags": "1000010001111101010001000001111010010001110111011001110010010001001010101112121211112221212222111111221111212121222121221211221211112222222211221111111111111111111111", "positions_angstrom": [[4.801, 4.378, 10.134], [2.27, 1.735, 8.406], [4.449, 5.534, 6.208], [8.019, 7.15, 5.216], [8.524, 3.012, 6.44], [0.059, 4.854, 10.537], [5.318, 6.712, 5.467], [0.569, 9.319, 8.656], [6.514, 10.289, 7.706], [3.032, 0.768, 9.578], [10.061, 5.401, 13.748], [6.048, 8.478, 9.875], [1.454, 1.989, 11.586], [9.8, 7.899, 11.742], [6.81, 8.898, 8.523], [7.687, 2.341, 13.28], [5.598, 1.404, 5.843], [8.336, 9.084, 9.114], [6.651, 0.181, 6.108], [6.735, 7.722, 7.413], [9.37, 0.597, 7.859], [3.797, 10.006, 12.592], [8.494, 4.187, 7.553], [1.124, 5.967, 8.331], [9.398, 8.479, 6.906], [2.342, 7.92, 7.184], [1.857, 1.486, 6.818], [9.751, 3.516, 10.186], [4.414, 1.033, 10.444], [4.499, 5.53, 14.995], [8.164, 3.668, 12.494], [7.057, 4.287, 8.253], [3.747, 5.036, 12.577], [2.818, 5.676, 6.114], [5.484, 4.293, 8.598], [2.535, 3.178, 11.231], [4.62, 2.615, 6.34], [8.17, 0.663, 5.671], [8.886, 5.684, 7.136], [6.623, 8.593, 11.434], [0.188, 7.37, 10.439], [6.725, 6.147, 16.413], [1.88, 10.378, 6.586], [5.726, 7.688, 12.395], [0.067, 2.291, 10.824], [0.962, 6.035, 9.939], [4.791, 5.529, 7.803], [3.407, 4.556, 11.045], [6.33, 10.167, 11.803], [1.972, 9.331, 7.819], [1.638, 6.504, 6.864], [8.295, 3.441, 10.887], [9.986, 6.683, 12.8], [6.35, 2.063, 14.156], [9.27, 1.555, 6.536], [6.573, 7.714, 5.794], [9.665, 3.994, 13.057], [0.367, 1.914, 6.259], [4.869, 4.063, 5.608], [5.199, 1.662, 13.074], [4.868, 2.918, 7.942], [9.285, 6.987, 6.254], [3.149, 9.836, 8.811], [7.227, 4.913, 12.741], [9.59, 3.572, 8.581], [6.321, 9.27, 5.321], [4.902, 0.46, 11.96], [9.541, 9.507, 8.162], [1.943, 0.637, 10.792], [3.066, 2.214, 6.021], [2.48, 5.758, 10.462], [0.346, 6.641, 5.863], [4.851, 4.346, 19.635], [8.416, 4.27, 19.654], [10.102, 8.474, 19.816], [3.114, 0.73, 22.247], [6.674, 0.493, 20.099], [8.363, 9.822, 21.768], [4.797, 9.604, 19.634], [6.612, 7.417, 23.782], [10.196, 1.813, 18.349], [9.958, 1.098, 16.157], [1.253, 3.019, 18.02], [6.56, 1.785, 18.488], [10.113, 5.978, 22.258], [3.109, 4.604, 23.732], [8.366, 3.313, 23.355], [2.618, 6.996, 15.979], [4.864, 8.565, 23.353], [1.394, 0.51, 18.142], [1.364, 7.094, 21.966], [4.862, 1.849, 21.962], [4.864, 7.096, 21.964], [3.111, 9.854, 23.715], [6.625, 8.464, 19.915], [8.313, 9.539, 19.636], [8.352, 2.763, 18.127], [1.368, 8.439, 17.907], [7.975, 0.198, 17.886], [8.559, 5.624, 18.16], [10.112, 7.416, 23.781], [3.113, 5.977, 22.259], [3.083, 0.471, 20.1], [1.425, 4.332, 19.639], [4.931, 8.189, 18.092], [9.989, 0.503, 19.959], [6.612, 5.98, 22.256], [3.054, 1.73, 18.099], [10.117, 2.164, 23.775], [1.354, 5.808, 18.284], [8.363, 8.568, 23.353], [2.404, 7.46, 13.338], [8.368, 4.572, 21.776], [1.367, 1.848, 21.956], [1.359, 9.82, 21.768], [3.211, 3.168, 19.585], [6.616, 9.86, 23.725], [3.065, 8.48, 19.832], [4.869, 9.821, 21.769], [10.118, 4.606, 23.733], [1.424, 9.665, 19.661], [3.113, 2.16, 23.782], [6.577, 5.723, 20.042], [10.139, 3.202, 19.895], [4.859, 4.57, 21.776], [4.863, 3.313, 23.357], [10.254, 7.236, 16.387], [6.614, 4.607, 23.727], [8.321, 10.452, 15.945], [6.528, 6.99, 18.45], [10.146, 6.92, 18.525], [3.194, 5.642, 20.133], [8.362, 7.097, 21.964], [10.115, 0.729, 22.249], [6.613, 2.167, 23.778], [1.364, 8.564, 23.353], [6.613, 0.731, 22.25], [3.116, 7.414, 23.784], [10.113, 9.858, 23.724], [8.365, 1.848, 21.962], [10.112, 5.694, 20.172], [2.941, 1.882, 16.154], [1.366, 3.313, 23.354], [1.364, 4.569, 21.773], [1.303, 8.196, 16.106], [8.192, 8.605, 15.217], [8.409, 6.985, 15.987], [1.335, 1.256, 15.165], [3.151, 6.968, 18.313], [5.494, 4.692, 16.27], [1.398, 9.64, 14.98], [8.267, 8.065, 17.936], [5.567, 5.857, 13.097], [6.02, 3.369, 15.093], [1.358, 1.481, 13.115], [8.197, 8.149, 11.546], [6.803, 0.893, 15.218], [1.895, 9.499, 12.781], [4.819, 5.6, 17.981], [2.694, 6.048, 14.225], [5.227, 3.207, 17.718], [4.841, 0.594, 18.208], [10.476, 9.245, 12.282], [6.581, 3.187, 19.939], [8.926, 5.675, 14.889], [1.078, 5.192, 14.314]]}, "structure_after_r2SCAN": {"cell_angstrom": [10.5, 10.5, 29.0], "elements": "O O Si O O O O O O Si Si O Si Si Si O O O Si O O O Si O O O Si Si O O Si O O O Si O Si O O Si O O O O O Si O Si O Si Si O O Si Si Si O O O O O Si O O O O Si Si O O O O Hf Hf O Hf O O Hf O Hf O O Hf Hf O Hf O Hf O O O O O O Hf O O O O O Hf O Hf O O Hf Hf O O Hf O O O O O O O O O Hf O O O O Hf O O Hf Hf Hf O O Hf O Hf Hf O O O O O Hf O Ti O Ti In In Ti O O In O O O O In O Ti O O O O O O", "tags": "1000010001111101010001000001111010010001110111011001110010010001001010101112121211112221212222111111221111212121222121221211221211112222222211221111111111111111111111", "positions_angstrom": [[4.838, 4.424, 10.129], [2.27, 1.735, 8.406], [4.449, 5.534, 6.208], [8.019, 7.15, 5.216], [8.524, 3.012, 6.44], [0.077, 4.892, 10.531], [5.318, 6.712, 5.467], [0.569, 9.319, 8.656], [6.514, 10.289, 7.706], [3.076, 0.784, 9.536], [10.091, 5.502, 13.715], [6.051, 8.497, 9.883], [1.511, 2.073, 11.496], [9.833, 7.991, 11.709], [6.81, 8.898, 8.523], [7.77, 2.427, 13.273], [5.598, 1.404, 5.843], [8.336, 9.079, 9.106], [6.651, 0.181, 6.108], [6.735, 7.722, 7.413], [9.37, 0.597, 7.859], [3.872, 10.14, 12.556], [8.494, 4.187, 7.553], [1.124, 5.967, 8.331], [9.398, 8.479, 6.906], [2.342, 7.92, 7.184], [1.857, 1.486, 6.818], [9.786, 3.548, 10.166], [4.472, 1.081, 10.348], [4.483, 5.712, 14.87], [8.226, 3.745, 12.451], [7.057, 4.287, 8.253], [3.778, 5.15, 12.517], [2.818, 5.676, 6.114], [5.484, 4.293, 8.598], [2.591, 3.249, 11.151], [4.62, 2.615, 6.34], [8.17, 0.663, 5.671], [8.886, 5.684, 7.136], [6.662, 8.672, 11.424], [0.197, 7.407, 10.418], [6.706, 6.423, 16.131], [1.88, 10.378, 6.586], [5.792, 7.8, 12.439], [0.135, 2.319, 10.723], [0.974, 6.076, 9.932], [4.791, 5.529, 7.803], [3.438, 4.635, 11.002], [6.395, 10.261, 11.739], [1.972, 9.331, 7.819], [1.638, 6.504, 6.864], [8.342, 3.433, 10.866], [10.015, 6.811, 12.806], [6.352, 2.235, 14.041], [9.27, 1.555, 6.536], [6.573, 7.714, 5.794], [9.722, 4.096, 13.006], [0.367, 1.914, 6.259], [4.869, 4.063, 5.608], [5.269, 1.831, 12.903], [4.868, 2.918, 7.942], [9.285, 6.987, 6.254], [3.149, 9.836, 8.811], [7.281, 5.0, 12.59], [9.59, 3.572, 8.581], [6.321, 9.27, 5.321], [4.971, 0.561, 11.873], [9.541, 9.507, 8.162], [2.007, 0.682, 10.767], [3.066, 2.214, 6.021], [2.503, 5.829, 10.43], [0.346, 6.641, 5.863], [4.863, 4.574, 19.363], [8.408, 4.521, 19.345], [10.106, 8.714, 19.538], [3.114, 0.97, 21.939], [6.687, 0.734, 19.793], [8.364, 10.062, 21.46], [4.806, 9.848, 19.331], [6.613, 7.657, 23.474], [10.176, 2.058, 18.057], [9.939, 1.338, 15.9], [1.245, 3.25, 17.724], [6.581, 2.016, 18.182], [10.114, 6.218, 21.95], [3.11, 4.844, 23.424], [8.367, 3.553, 23.047], [2.675, 7.198, 15.807], [4.865, 8.805, 23.044], [1.394, 0.749, 17.823], [1.365, 7.334, 21.658], [4.862, 2.089, 21.654], [4.864, 7.336, 21.656], [3.112, 10.094, 23.407], [6.635, 8.707, 19.632], [8.325, 9.777, 19.348], [8.346, 3.038, 17.817], [1.33, 8.668, 17.625], [8.034, 0.449, 17.618], [8.547, 5.898, 17.858], [10.112, 7.656, 23.473], [3.114, 6.217, 21.95], [3.076, 0.716, 19.791], [1.414, 4.567, 19.333], [4.944, 8.442, 17.807], [9.999, 0.746, 19.665], [6.613, 6.22, 21.948], [3.067, 1.965, 17.843], [10.118, 2.404, 23.467], [1.348, 6.045, 17.996], [8.364, 8.808, 23.045], [2.34, 7.598, 13.212], [8.369, 4.812, 21.468], [1.368, 2.088, 21.648], [1.359, 10.06, 21.46], [3.211, 3.422, 19.295], [6.616, 10.1, 23.416], [3.06, 8.732, 19.516], [4.869, 10.061, 21.461], [10.119, 4.846, 23.425], [1.415, 9.906, 19.352], [3.114, 2.4, 23.474], [6.595, 5.96, 19.751], [10.128, 3.445, 19.594], [4.859, 4.81, 21.468], [4.863, 3.553, 23.049], [10.265, 7.453, 16.095], [6.614, 4.847, 23.418], [8.324, 10.665, 15.677], [6.536, 7.254, 18.178], [10.157, 7.17, 18.237], [3.199, 5.891, 19.829], [8.362, 7.337, 21.656], [10.116, 0.969, 21.941], [6.614, 2.406, 23.47], [1.364, 8.804, 23.045], [6.614, 0.971, 21.942], [3.116, 7.654, 23.476], [10.113, 10.098, 23.416], [8.365, 2.088, 21.654], [10.102, 5.932, 19.863], [3.022, 2.126, 15.903], [1.367, 3.553, 23.046], [1.364, 4.809, 21.465], [1.323, 8.386, 15.83], [8.222, 8.825, 14.951], [8.406, 7.195, 15.739], [1.36, 1.466, 15.046], [3.166, 7.199, 18.023], [5.526, 4.908, 16.084], [1.453, 9.863, 14.796], [8.277, 8.329, 17.646], [5.629, 5.929, 13.028], [6.044, 3.613, 14.859], [1.39, 1.603, 13.016], [8.23, 8.224, 11.526], [6.701, 1.102, 15.176], [1.941, 9.675, 12.635], [4.861, 5.85, 17.736], [2.704, 6.192, 14.09], [5.233, 3.448, 17.45], [4.854, 0.843, 17.931], [10.513, 9.357, 12.177], [6.587, 3.412, 19.644], [8.932, 5.727, 14.834], [1.115, 5.306, 14.267]]}, "run_times": ["melt and quench of 2 cells with the learned potential PET-MAD, 64 runs (166 atoms): 2,006 to 6,057 s each on 4 vCPUs (AMD EPYC, Intel Xeon).", "r²SCAN relaxation, 127 runs (166 atoms): 87 to 971 s each on 16 vCPUs (AMD EPYC, Intel Xeon).", "HSE06 single point, 4 runs (166 atoms): 554 to 1,938 s each on 16 vCPUs (AMD EPYC, Intel Xeon)."]}